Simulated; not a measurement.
{"formula": "Li2MnO3", "space_group": "C2/m", "property": "infrared spectrum", "method": {"name": "r²SCAN+U (U = 1.7 eV on Mn), from the harmonic vibrations at Γ and the Born charges, with those charges from Berry phases, and with the electronic permittivity in HSE06", "program": "dft", "known_error": "In our tests of r²SCAN on 200 measured infrared and Raman lines of 41 crystals, half of the frequencies were within 1.6% and nine in ten within 7%, soft ones worst, but no intensity was compared with a measurement; none of those tests was on a magnet."}, "notes": ["In our tests HSE06's electronic permittivity was 5% below the measured one in MnO, and 7 to 25% below PBEsol+U's in four oxides.", "By symmetry, the optical modes are 7Ag + 8Bg, seen in Raman spectra alone; and 7Au + 11Bu, seen in infrared spectra alone.", "Only a few kinds of bond are examined in naming a mode's motion, so it may also stretch others.", "The lines are at their harmonic, transverse frequencies. Stability away from Γ wasn't calculated. Intensities are areas, averaged over directions and for a mole of the formula as it's written. A relative one has the largest as 100, and is null where symmetry forbids the line. Brackets give the direction of the field that is absorbed. Only the main shares of the kinetic energy are given.", "The remaining notes are on the crystal's structure and ground state.", "In our tests on oxides, the gap in r²SCAN with a U missed measured ones by 0.5 eV on average, and was about as often too wide as too narrow.", "r²SCAN+U can choose the wrong magnetic order, or give one to a crystal that really has none."], "caution": "Some of these results are doubtful; see the notes after them.", "values": {"infrared_active_lines": 18, "strongest_line_cm-1": 500, "its_intensity_km_per_mol": 677, "total_intensity_km_per_mol": 4816, "highest_polar_longitudinal_frequency_cm-1": 746, "lines": [{"frequency_cm-1": 207, "symmetry": "Bu (⊥ b)", "relative_intensity": 37, "raman_active": false, "kinetic_energy": "Li 91%", "motion": "stretches Li–O"}, {"frequency_cm-1": 252, "symmetry": "Bg", "relative_intensity": null, "raman_active": true, "kinetic_energy": "Mn 57%, Li 38%"}, {"frequency_cm-1": 255, "symmetry": "Au (∥ b)", "relative_intensity": 35, "raman_active": false, "kinetic_energy": "Li 91%", "motion": "stretches Li–O"}, {"frequency_cm-1": 272, "symmetry": "Bu (⊥ b)", "relative_intensity": 36, "raman_active": false, "kinetic_energy": "Li 85%", "motion": "stretches Li–O"}, {"frequency_cm-1": 312, "symmetry": "Bg", "relative_intensity": null, "raman_active": true, "kinetic_energy": "Li 51%, O 26%, Mn 23%", "motion": "stretches Li–O"}, {"frequency_cm-1": 332, "symmetry": "Bg", "relative_intensity": null, "raman_active": true, "kinetic_energy": "O 60%, Mn 21%, Li 20%"}, {"frequency_cm-1": 347, "symmetry": "Ag", "relative_intensity": null, "raman_active": true, "kinetic_energy": "O 92%"}, {"frequency_cm-1": 347, "symmetry": "Au (∥ b)", "relative_intensity": 13, "raman_active": false, "kinetic_energy": "Li 87%", "motion": "stretches Li–O"}, {"frequency_cm-1": 349, "symmetry": "Bu (⊥ b)", "relative_intensity": 3, "raman_active": false, "kinetic_energy": "O 85%"}, {"frequency_cm-1": 367, "symmetry": "Bu (⊥ b)", "relative_intensity": 0, "raman_active": false, "kinetic_energy": "Li 88%", "motion": "stretches Li–O"}, {"frequency_cm-1": 379, "symmetry": "Bg", "relative_intensity": null, "raman_active": true, "kinetic_energy": "Mn 46%, Li 35%, O 19%", "motion": "stretches Li–O"}, {"frequency_cm-1": 382, "symmetry": "Ag", "relative_intensity": null, "raman_active": true, "kinetic_energy": "Li 50%, Mn 40%"}, {"frequency_cm-1": 402, "symmetry": "Bu (⊥ b)", "relative_intensity": 73, "raman_active": false, "kinetic_energy": "Li 65%, O 22%", "motion": "stretches Li–O"}, {"frequency_cm-1": 426, "symmetry": "Bu (⊥ b)", "relative_intensity": 82, "raman_active": false, "kinetic_energy": "O 53%, Li 35%", "motion": "stretches Li–O"}, {"frequency_cm-1": 430, "symmetry": "Au (∥ b)", "relative_intensity": 71, "raman_active": false, "kinetic_energy": "O 76%", "motion": "stretches Li–O"}, {"frequency_cm-1": 433, "symmetry": "Ag", "relative_intensity": null, "raman_active": true, "kinetic_energy": "Mn 37%, O 32%, Li 32%"}, {"frequency_cm-1": 446, "symmetry": "Bu (⊥ b)", "relative_intensity": 78, "raman_active": false, "kinetic_energy": "Li 64%, O 36%", "motion": "stretches Li–O"}, {"frequency_cm-1": 446, "symmetry": "Au (∥ b)", "relative_intensity": 51, "raman_active": false, "kinetic_energy": "Li 77%, O 23%", "motion": "stretches Li–O"}, {"frequency_cm-1": 450, "symmetry": "Ag", "relative_intensity": null, "raman_active": true, "kinetic_energy": "O 86%", "motion": "stretches Li–O"}, {"frequency_cm-1": 450, "symmetry": "Bg", "relative_intensity": null, "raman_active": true, "kinetic_energy": "Li 50%, Mn 37%"}, {"frequency_cm-1": 480, "symmetry": "Bu (⊥ b)", "relative_intensity": 23, "raman_active": false, "kinetic_energy": "Li 51%, O 38%", "motion": "stretches Li–O"}, {"frequency_cm-1": 497, "symmetry": "Bg", "relative_intensity": null, "raman_active": true, "kinetic_energy": "O 96%", "motion": "stretches Mn–O"}, {"frequency_cm-1": 499, "symmetry": "Bu (⊥ b)", "relative_intensity": 87, "raman_active": false, "kinetic_energy": "O 50%, Li 41%"}, {"frequency_cm-1": 500, "symmetry": "Au (∥ b)", "relative_intensity": 100, "raman_active": false, "kinetic_energy": "O 64%, Mn 22%", "motion": "stretches Mn–O"}, {"frequency_cm-1": 507, "symmetry": "Bg", "relative_intensity": null, "raman_active": true, "kinetic_energy": "O 99%", "motion": "stretches Mn–O"}, {"frequency_cm-1": 516, "symmetry": "Ag", "relative_intensity": null, "raman_active": true, "kinetic_energy": "O 100%", "motion": "stretches Mn–O"}, {"frequency_cm-1": 536, "symmetry": "Au (∥ b)", "relative_intensity": 0, "raman_active": false, "kinetic_energy": "O 89%", "motion": "stretches Mn–O"}, {"frequency_cm-1": 537, "symmetry": "Bu (⊥ b)", "relative_intensity": 7, "raman_active": false, "kinetic_energy": "O 72%, Li 22%"}, {"frequency_cm-1": 583, "symmetry": "Ag", "relative_intensity": null, "raman_active": true, "kinetic_energy": "O 81%", "motion": "stretches Mn–O"}, {"frequency_cm-1": 586, "symmetry": "Bg", "relative_intensity": null, "raman_active": true, "kinetic_energy": "O 82%", "motion": "stretches Mn–O"}, {"frequency_cm-1": 632, "symmetry": "Au (∥ b)", "relative_intensity": 0, "raman_active": false, "kinetic_energy": "O 99%", "motion": "stretches Mn–O"}, {"frequency_cm-1": 640, "symmetry": "Ag", "relative_intensity": null, "raman_active": true, "kinetic_energy": "O 100%", "motion": "stretches Mn–O"}, {"frequency_cm-1": 647, "symmetry": "Bu (⊥ b)", "relative_intensity": 14, "raman_active": false, "kinetic_energy": "Mn 40%, O 39%, Li 21%", "motion": "stretches Mn–O"}]}, "structure": {"cell": {"a": 4.919, "b": 8.507, "c": 5, "beta": 109.42}, "sites": [["Li", "2a", 0, 0, 0], ["Li", "2d", 0, 0.5, 0.5], ["Li", "4g", 0, 0.3389, 0], ["Mn", "4h", 0, 0.1671, 0.5], ["O", "4i", 0.2191, 0, 0.7272], ["O", "8j", 0.2461, 0.1785, 0.2761]], "relaxed_in": "r²SCAN+U (U = 1.7 eV on Mn)", "starting_structure": "a measured one from the Crystallography Open Database"}, "ground_state": {"method": "r²SCAN+U", "program": "dft", "energy_above_hull_meV_per_atom": 0, "magnetic_order": "antiferromagnetic", "kind_of_order_is_decided_in_this_method": false}, "notes_on_the_results": {"notes": ["The second strongest line, at 499 cm⁻¹, is 87% as strong as the strongest, so a small error could make them change places.", "The Born charges, as means over directions and each element's atoms, are 1.21 for Li, 3.69 for Mn and −2.03 for O. A line's dipole needn't follow from the mean Born charges, since their principal values run from 0.43 to 1.66 for Li, from 1.85 to 4.66 for Mn and from −3.09 to −1.03 for O.", "The remaining notes are on the crystal's structure and ground state.", "The magnetic order is undecided, since the lowest states are too close to rank with confidence.", "The gap depends on the order: in r²SCAN+U and on the same k-points, another state, with a net moment of 3.0 μB per formula unit, has a gap that is 0.29 eV narrower."]}, "run_times": {"this_property": ["r²SCAN+U finite-difference Γ-point phonons with their ground state (24 atoms, 96 k-points, spin-polarised): 2.7 min on 16 vCPUs (AMD EPYC).", "r²SCAN+U single point with Berry-phase polarisation, 23 runs (24 atoms, 108 k-points, spin-polarised): 13 to 44 s each on 16 vCPUs, summing to 8.7 min.", "HSE06 single point (24 atoms, 24 k-points, spin-polarised): 28 s on 16 vCPUs (Intel Xeon).", "HSE06 DFPT permittivity and Born charges with their ground state (24 atoms, 24 k-points, further k-points of its own for the field's response, spin-polarised): 4.0 min on 16 vCPUs (Intel Xeon).", "Together these used 4.2 vCPU-hours."]}}